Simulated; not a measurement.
{"material": "amorphous Ta₀.₉Si₀.₁O₂.₄₅ on monolayer MoTe₂", "family": "amorphous insulators on monolayer channels", "design": {"channel": "MoTe2", "host": "Ta", "guest": "Si", "share": 0.1, "nitrogen": 0}, "what": "one periodic stack of amorphous Ta₀.₉Si₀.₁O₂.₄₅ and monolayer MoTe₂, with two interfaces", "formula": "Mo12Ta36H8O102Si4Te24", "method": "A stack is periodic, with one perfect trigonal prismatic sheet of 12 formula units between the two faces of a film of the insulator. The film was melted and quenched alone by the learned potential PET-MAD, with every mass set to 25 u, and four hydrogens on each face, which extra anions balance (two H₂O in an oxide). Restraints kept it within 21 Å, the anions apart, and each hydrogen on an anion near its face. That potential, with D3's dispersion, laid the sheet on the film and set the stack's height. Then r²SCAN+rVV10 relaxed its atoms for up to about eight steps at Γ, and r²SCAN at one other k-point lined up the sheet and the film's middle by the potentials at their atoms. The insulator's edges are medians over 6 cells of the glass alone, which PET-MAD quenched and r²SCAN relaxed. They are from PBE0 with 1/ε∞ of exact exchange, in one snapshot of PET-MAD's zero-point and 300 K vibrations. The sheet is cut from the 2H crystal, as r²SCAN+rVV10 relaxes that. Its edges are the free sheet's in HSE06, each moved as spin–orbit coupling moves r²SCAN's. The code is our DFT code, but for the crystal, the spin–orbit shifts and the glass's ε∞, which are VASP's.", "check_against_measurements": {"summary": "This method failed its check, against 20 barriers for holes by photoemission on MoS₂ and WS₂ of one or more layers. A change of insulator was 1.31 eV off (root mean square), where 0.5 was allowed and predicting no change gives 1.28. The values were 1.0 eV off, and the worst, one each of TiO₂ and ZnO, 2.5 eV. Three changes of channel on silica were 0.95 eV off, against 0.57. Six conduction edges by internal photoemission were from 0.4 eV too low to 1.4 eV too high. These figures are from before hydrogen was tethered to the anions in the melt. The channel's gap, which the barrier for electrons subtracts, is unchecked, as are the density, the permittivity and the bonds.", "properties": {}}, "caveats": ["The barriers rest on the dipoles of the film's faces, which the potential and the assumed amount of hydrogen set, and the standard errors leave that out. The potential feels no long-range field, and nothing keeps a film unpolarised. So a stack's barriers are for the film's middle, between faces whose own can differ by 2 eV. An insulator that is grown on a sheet may meet it quite differently, and its screening of the sheet's gap isn't included.", "A stack has a gap if r²SCAN gives it over 0.3 eV at its one k-point. The others are averaged in, and the mean is unsound if they are the majority.", "By our own rule, a cell is partly crystallised if its cations' strongest Bragg peak is over half a perfect crystal's. Glassy ones have 0.15 to 0.4 of it, and some lie between.", "The hybrid's gaps of these glasses can miss those of real films by about 2 eV either way. Silica's is 9.9 eV against a measured 8.9 (Afanas'ev and Stesmans, 2000).", "The quick quench leaves defects in some films, such as molecules of water, or silicon with under four anions."], "this_stack": {"electron_barrier_ev": 0.841, "hole_barrier_ev": 3.574, "r2scan_gap_at_one_k_point_ev": 1.385}, "mean_of_all_stacks": {"electron_barrier_ev": 0.47, "hole_barrier_ev": 3.946, "percent_with_a_gap": 93.75}, "partly_crystallised": false, "strongest_bragg_peak_of_the_cations": 0.233, "closest_pair_across_without_hydrogen": {"atoms": "Te–O", "angstrom": 3.07}, "hydrogens_on_no_anion": 0, "oxygens_with_two_or_more_hydrogens": 0, "silicons_with_under_four_anions": 0, "quench_ps": 14.4, "structure_from_learned_potential": {"lattice_angstrom": [[12.271, 0.0, 0.0], [-6.135, 10.627, 0.0], [0.0, 0.0, 27.372]], "sites_fractional": [["Mo", 0.1292, 0.6454, 0.0657], ["Te", 0.7959, 0.3126, 0.0006], ["Te", 0.7948, 0.3094, 0.1299], ["Mo", 0.295, 0.9776, 0.0645], ["Te", 0.9616, 0.6447, 0.0004], ["Te", 0.9635, 0.646, 0.1319], ["Mo", 0.1301, 0.1461, 0.066], ["Te", 0.7946, 0.8106, 0.001], ["Te", 0.7975, 0.8139, 0.1323], ["Mo", 0.2963, 0.4785, 0.0666], ["Te", 0.9629, 0.1446, 0.0001], ["Te", 0.9633, 0.1465, 0.1314], ["Mo", 0.463, 0.8121, 0.0661], ["Te", 0.131, 0.4791, 1.0], ["Te", 0.1286, 0.4789, 0.1316], ["Mo", 0.4609, 0.3106, 0.0674], ["Te", 0.1277, 0.9784, 0.9998], ["Te", 0.1307, 0.979, 0.131], ["Mo", 0.6289, 0.646, 0.0681], ["Te", 0.2973, 0.3125, 0.0007], ["Te", 0.2953, 0.3118, 0.1326], ["Mo", 0.796, 0.9792, 0.0661], ["Te", 0.4639, 0.6446, 0.0011], ["Te", 0.4616, 0.6458, 0.1327], ["Mo", 0.6275, 0.1436, 0.0654], ["Te", 0.2965, 0.8106, 0.9997], ["Te", 0.2958, 0.8126, 0.1312], ["Mo", 0.7966, 0.4794, 0.0667], ["Te", 0.4625, 0.1468, 0.9999], ["Te", 0.459, 0.1405, 0.1306], ["Mo", 0.9626, 0.8118, 0.0661], ["Te", 0.6279, 0.4793, 0.0038], ["Te", 0.629, 0.4771, 0.1331], ["Mo", 0.964, 0.3124, 0.0653], ["Te", 0.6293, 0.9778, 1.0], ["Te", 0.6288, 0.979, 0.1317], ["Ta", 0.9866, 0.5012, 0.298], ["Ta", 0.9599, 0.1955, 0.5699], ["O", 0.2141, 0.8209, 0.5084], ["O", 0.066, 0.1101, 0.5616], ["O", 0.602, 0.2615, 0.2172], ["O", 0.5697, 0.5911, 0.4623], ["O", 0.9926, 0.9564, 0.6301], ["O", 0.2681, 0.0033, 0.6407], ["O", 0.6891, 0.6287, 0.3561], ["O", 0.2303, 0.7832, 0.3493], ["Ta", 0.7793, 0.9702, 0.412], ["O", 0.0707, 0.3528, 0.8593], ["O", 0.6918, 0.1963, 0.3977], ["O", 0.4636, 0.0764, 0.6975], ["O", 0.2145, 0.3546, 0.7537], ["O", 0.4107, 0.8394, 0.6567], ["O", 0.949, 0.6387, 0.3388], ["O", 0.706, 0.9858, 0.4673], ["O", 0.5403, 0.1748, 0.3191], ["O", 0.9777, 0.9395, 0.7329], ["O", 0.7625, 0.8954, 0.6732], ["O", 0.1109, 0.5639, 0.6441], ["O", 0.9058, 0.1209, 0.7323], ["Ta", 0.6242, 0.9263, 0.5328], ["Ta", 0.9352, 0.9246, 0.5546], ["O", 0.8428, 0.7467, 0.5698], ["O", 0.4993, 0.4514, 0.8986], ["O", 0.8523, 0.3934, 0.2463], ["O", 0.1113, 0.3554, 0.5776], ["O", 0.676, 0.4486, 0.293], ["O", 0.1097, 0.9296, 0.5597], ["O", 0.2799, 0.3851, 0.2861], ["Ta", 0.7505, 0.3969, 0.8579], ["O", 0.0633, 0.6405, 0.2544], ["O", 0.7419, 0.808, 0.411], ["O", 0.9358, 0.7333, 0.7832], ["Ta", 0.9235, 0.0158, 0.6826], ["O", 0.8539, 0.2661, 0.5721], ["O", 0.4509, 0.8523, 0.5159], ["Ta", 0.5734, 0.6467, 0.4004], ["O", 0.5389, 0.6844, 0.6579], ["O", 0.4959, 0.7443, 0.391], ["Si", 0.9254, 0.8648, 0.7841], ["O", 0.2361, 0.4409, 0.6644], ["O", 0.2703, 0.0729, 0.48], ["O", 0.0886, 0.8153, 0.4278], ["O", 0.4446, 0.4333, 0.6626], ["O", 0.4268, 0.7398, 0.8187], ["O", 0.7118, 0.003, 0.3582], ["O", 0.3101, 0.475, 0.8358], ["O", 0.7833, 0.8395, 0.7922], ["Ta", 0.4604, 0.4748, 0.833], ["Ta", 0.33, 0.3223, 0.3973], ["O", 0.576, 0.6491, 0.8322], ["O", 0.5453, 0.2523, 0.5229], ["O", 0.4376, 0.2893, 0.4361], ["O", 0.4897, 0.4501, 0.766], ["O", 0.6381, 0.4086, 0.8186], ["O", 0.1716, 0.5939, 0.7935], ["O", 0.4313, 0.9544, 0.8454], ["Ta", 0.8209, 0.3599, 0.4215], ["O", 0.7866, 0.333, 0.4869], ["O", 0.1532, 0.7813, 0.6802], ["Ta", 0.4851, 0.5841, 0.5275], ["Ta", 0.6413, 0.1877, 0.6817], ["Ta", 0.0922, 0.6809, 0.3956], ["O", 0.635, 0.2241, 0.6179], ["Ta", 0.151, 0.4292, 0.7989], ["O", 0.9873, 0.2272, 0.4965], ["O", 0.7149, 0.1533, 0.2888], ["O", 0.9732, 0.9084, 0.4895], ["O", 0.2234, 0.6817, 0.4349], ["O", 0.4192, 0.4047, 0.5195], ["O", 0.6466, 0.9578, 0.8337], ["O", 0.3746, 0.5658, 0.583], ["O", 0.1513, 0.7702, 0.8291], ["Ta", 0.4983, 0.2939, 0.763], ["Ta", 0.6691, 0.2909, 0.2754], ["O", 0.2056, 0.2567, 0.4509], ["O", 0.9884, 0.3444, 0.7701], ["Ta", 0.0192, 0.6405, 0.7901], ["Ta", 0.7028, 0.2644, 0.5498], ["O", 0.6379, 0.0933, 0.5361], ["Ta", 0.184, 0.0739, 0.608], ["O", 0.3331, 0.6342, 0.3189], ["Ta", 0.2914, 0.7138, 0.5002], ["Ta", 0.2882, 0.3332, 0.695], ["O", 0.49, 0.9098, 0.306], ["O", 0.6909, 0.5807, 0.6628], ["O", 0.7494, 0.4761, 0.9108], ["O", 0.9566, 0.5389, 0.4261], ["O", 0.1791, 0.187, 0.6591], ["O", 0.4371, 0.4929, 0.3752], ["O", 0.0736, 0.4159, 0.277], ["O", 0.1806, 0.3706, 0.381], ["O", 0.0978, 0.5378, 0.3519], ["O", 0.8185, 0.2725, 0.6989], ["Ta", 0.1399, 0.9135, 0.4886], ["Ta", 0.2087, 0.5097, 0.6062], ["O", 0.5152, 0.1572, 0.794], ["Ta", 0.4005, 0.2472, 0.5044], ["O", 0.3131, 0.1834, 0.5681], ["O", 0.3679, 0.6099, 0.49], ["O", 0.3882, 0.2778, 0.827], ["O", 0.9372, 0.1426, 0.6355], ["Ta", 0.592, 0.07, 0.3516], ["Si", 0.0483, 0.6372, 0.6698], ["O", 0.6082, 0.7621, 0.5278], ["Ta", 0.6138, 0.8065, 0.8022], ["O", 0.3294, 0.8644, 0.7508], ["O", 0.751, 0.4503, 0.5714], ["Ta", 0.3921, 0.7992, 0.3528], ["O", 0.3531, 0.2285, 0.7257], ["O", 0.8294, 0.9997, 0.5503], ["O", 0.5705, 0.8171, 0.7396], ["O", 0.198, 0.6141, 0.5521], ["Ta", 0.3273, 0.9155, 0.6824], ["O", 0.6147, 0.9112, 0.6015], ["O", 0.6442, 0.0324, 0.6872], ["Ta", 0.7825, 0.5931, 0.6046], ["O", 0.7467, 0.1729, 0.7833], ["Ta", 0.5854, 0.8603, 0.6673], ["Ta", 0.3222, 0.8059, 0.8126], ["O", 0.914, 0.5039, 0.8293], ["O", 0.6218, 0.3162, 0.7173], ["O", 0.9981, 0.5835, 0.7255], ["O", 0.6794, 0.2184, 0.8749], ["Ta", 0.2115, 0.4657, 0.3221], ["O", 0.9309, 0.6254, 0.6379], ["O", 0.2894, 0.2224, 0.3465], ["O", 0.5945, 0.569, 0.5848], ["Ta", 0.7674, 0.534, 0.3489], ["O", 0.4665, 0.9531, 0.3941], ["Ta", 0.6058, 0.093, 0.8264], ["O", 0.9567, 0.0842, 0.4094], ["O", 0.0093, 0.9415, 0.8314], ["Si", 0.5572, 0.5677, 0.6431], ["O", 0.8337, 0.3976, 0.3358], ["Ta", 0.0491, 0.2478, 0.4346], ["Si", 0.8672, 0.2253, 0.7447], ["O", 0.9499, 0.317, 0.4107], ["O", 0.7136, 0.4373, 0.4044], ["H", 0.8653, 0.3923, 0.2114], ["H", 0.0761, 0.7222, 0.2635], ["H", 0.7925, 0.1542, 0.2844], ["H", 0.2891, 0.3139, 0.298], ["H", 0.0755, 0.9241, 0.839], ["H", 0.1239, 0.3621, 0.8866], ["H", 0.582, 0.4663, 0.9079], ["H", 0.391, 0.2336, 0.8554]]}, "structure_after_r2scan": {"lattice_angstrom": [[12.271, 0.0, 0.0], [-6.135, 10.627, 0.0], [0.0, 0.0, 27.372]], "sites_fractional": [["Mo", 0.0969, 0.6262, 0.0649], ["Te", 0.7649, 0.2936, 0.9999], ["Te", 0.767, 0.2918, 0.1292], ["Mo", 0.2651, 0.9588, 0.0642], ["Te", 0.9305, 0.6254, 0.999], ["Te", 0.9322, 0.6271, 0.1316], ["Mo", 0.0965, 0.1261, 0.0649], ["Te", 0.7627, 0.7912, 0.9997], ["Te", 0.7655, 0.7944, 0.1311], ["Mo", 0.2665, 0.4602, 0.0655], ["Te", 0.9314, 0.1251, 0.9982], ["Te", 0.9312, 0.126, 0.131], ["Mo", 0.4303, 0.7908, 0.0652], ["Te", 0.0998, 0.4599, 0.9994], ["Te", 0.0976, 0.4591, 0.1304], ["Mo", 0.4285, 0.2886, 0.0667], ["Te", 0.0967, 0.9586, 0.9993], ["Te", 0.0982, 0.9589, 0.13], ["Mo", 0.5962, 0.6276, 0.0666], ["Te", 0.265, 0.2925, 0.9999], ["Te", 0.2627, 0.2915, 0.1316], ["Mo", 0.7657, 0.9606, 0.0648], ["Te", 0.4319, 0.6258, 0.9993], ["Te", 0.4299, 0.6263, 0.1322], ["Mo", 0.5956, 0.1255, 0.0652], ["Te", 0.2645, 0.7913, 0.9989], ["Te", 0.2639, 0.7924, 0.1305], ["Mo", 0.7671, 0.4612, 0.066], ["Te", 0.4311, 0.1268, 0.9989], ["Te", 0.4282, 0.1215, 0.1316], ["Mo", 0.9301, 0.791, 0.065], ["Te", 0.5963, 0.4587, 0.0036], ["Te", 0.5974, 0.4589, 0.1318], ["Mo", 0.933, 0.2911, 0.0642], ["Te", 0.5971, 0.9592, 0.9996], ["Te", 0.5975, 0.9591, 0.1306], ["Ta", 0.9952, 0.5042, 0.298], ["Ta", 0.9738, 0.2066, 0.5723], ["O", 0.2276, 0.8296, 0.5107], ["O", 0.0774, 0.1205, 0.5636], ["O", 0.5965, 0.2598, 0.2193], ["O", 0.5834, 0.5952, 0.4623], ["O", 0.0105, 0.9702, 0.6324], ["O", 0.2844, 0.0185, 0.6426], ["O", 0.7052, 0.6367, 0.3573], ["O", 0.2436, 0.7868, 0.3522], ["Ta", 0.799, 0.9814, 0.412], ["O", 0.0748, 0.351, 0.8606], ["O", 0.7045, 0.2004, 0.3982], ["O", 0.4772, 0.0752, 0.7012], ["O", 0.2025, 0.3496, 0.7523], ["O", 0.4194, 0.8432, 0.6585], ["O", 0.9615, 0.6434, 0.3408], ["O", 0.7264, 0.0015, 0.4668], ["O", 0.5498, 0.1784, 0.3216], ["O", 0.9855, 0.9478, 0.7344], ["O", 0.772, 0.8991, 0.6709], ["O", 0.1191, 0.5638, 0.6475], ["O", 0.9023, 0.1191, 0.7334], ["Ta", 0.6401, 0.9351, 0.5305], ["Ta", 0.9497, 0.9352, 0.556], ["O", 0.8589, 0.7581, 0.5723], ["O", 0.4933, 0.4599, 0.8934], ["O", 0.8566, 0.392, 0.2473], ["O", 0.1251, 0.3658, 0.5833], ["O", 0.6857, 0.4517, 0.2951], ["O", 0.1226, 0.942, 0.5607], ["O", 0.2865, 0.3868, 0.2877], ["Ta", 0.7326, 0.3996, 0.8534], ["O", 0.0664, 0.6418, 0.2544], ["O", 0.7554, 0.8172, 0.4119], ["O", 0.9442, 0.7452, 0.7859], ["Ta", 0.9306, 0.0214, 0.6837], ["O", 0.8656, 0.2753, 0.573], ["O", 0.4681, 0.8628, 0.5113], ["Ta", 0.5891, 0.6543, 0.401], ["O", 0.5497, 0.6864, 0.6607], ["O", 0.5067, 0.7478, 0.3924], ["Si", 0.933, 0.8756, 0.7861], ["O", 0.2684, 0.466, 0.6693], ["O", 0.2818, 0.0782, 0.4792], ["O", 0.0982, 0.8171, 0.4305], ["O", 0.458, 0.4338, 0.6593], ["O", 0.4307, 0.7424, 0.8165], ["O", 0.7303, 0.0131, 0.3584], ["O", 0.3114, 0.4781, 0.8316], ["O", 0.7899, 0.8489, 0.7936], ["Ta", 0.4575, 0.471, 0.8273], ["Ta", 0.3451, 0.3308, 0.3973], ["O", 0.5761, 0.6421, 0.818], ["O", 0.5543, 0.2552, 0.5226], ["O", 0.4524, 0.2955, 0.4356], ["O", 0.4549, 0.4277, 0.7562], ["O", 0.6175, 0.4151, 0.8141], ["O", 0.1676, 0.5921, 0.7947], ["O", 0.4305, 0.9518, 0.8452], ["Ta", 0.832, 0.3628, 0.4216], ["O", 0.7948, 0.3337, 0.4872], ["O", 0.163, 0.7881, 0.6739], ["Ta", 0.4989, 0.592, 0.5276], ["Ta", 0.6512, 0.1932, 0.6813], ["Ta", 0.1028, 0.6845, 0.3972], ["O", 0.6424, 0.2359, 0.6185], ["Ta", 0.1463, 0.4259, 0.7994], ["O", 0.0074, 0.2409, 0.4993], ["O", 0.7216, 0.157, 0.2885], ["O", 0.984, 0.9163, 0.491], ["O", 0.2291, 0.6817, 0.4388], ["O", 0.4341, 0.4127, 0.5193], ["O", 0.6486, 0.9594, 0.8356], ["O", 0.3911, 0.5714, 0.5838], ["O", 0.1518, 0.7662, 0.8333], ["Ta", 0.489, 0.2786, 0.7609], ["Ta", 0.6732, 0.2934, 0.275], ["O", 0.2251, 0.2687, 0.453], ["O", 0.978, 0.3398, 0.7744], ["Ta", 0.0198, 0.6444, 0.7924], ["Ta", 0.713, 0.2717, 0.5505], ["O", 0.6499, 0.0986, 0.5394], ["Ta", 0.1993, 0.0901, 0.6109], ["O", 0.3446, 0.6388, 0.3191], ["Ta", 0.3052, 0.7229, 0.5025], ["Ta", 0.3109, 0.3491, 0.7], ["O", 0.5049, 0.9136, 0.3069], ["O", 0.7034, 0.585, 0.6624], ["O", 0.7281, 0.4725, 0.9067], ["O", 0.9681, 0.5414, 0.4273], ["O", 0.2016, 0.2098, 0.6581], ["O", 0.4529, 0.5002, 0.3748], ["O", 0.0834, 0.4207, 0.2777], ["O", 0.1947, 0.3781, 0.3824], ["O", 0.1082, 0.5422, 0.3523], ["O", 0.8276, 0.2798, 0.6981], ["Ta", 0.1518, 0.9203, 0.4905], ["Ta", 0.2275, 0.5203, 0.6107], ["O", 0.5074, 0.1526, 0.7961], ["Ta", 0.4113, 0.2538, 0.5035], ["O", 0.3221, 0.1905, 0.5669], ["O", 0.3794, 0.6161, 0.4917], ["O", 0.376, 0.2724, 0.8236], ["O", 0.9493, 0.1518, 0.6378], ["Ta", 0.6048, 0.0743, 0.3515], ["Si", 0.0579, 0.6422, 0.6697], ["O", 0.6233, 0.7706, 0.524], ["Ta", 0.6175, 0.811, 0.8006], ["O", 0.3201, 0.8626, 0.7515], ["O", 0.7616, 0.457, 0.5694], ["Ta", 0.4056, 0.8035, 0.3535], ["O", 0.3479, 0.2102, 0.7223], ["O", 0.842, 0.0112, 0.5522], ["O", 0.5836, 0.8374, 0.7388], ["O", 0.2236, 0.6324, 0.558], ["Ta", 0.3349, 0.9201, 0.6831], ["O", 0.6149, 0.8992, 0.5985], ["O", 0.6578, 0.04, 0.6788], ["Ta", 0.794, 0.5994, 0.6038], ["O", 0.7312, 0.164, 0.7774], ["Ta", 0.5941, 0.8638, 0.665], ["Ta", 0.3202, 0.8032, 0.813], ["O", 0.8987, 0.506, 0.8272], ["O", 0.6239, 0.3159, 0.719], ["O", 0.0093, 0.6, 0.7264], ["O", 0.6808, 0.2248, 0.8711], ["Ta", 0.2211, 0.471, 0.3227], ["O", 0.9396, 0.6252, 0.6372], ["O", 0.2996, 0.226, 0.3483], ["O", 0.61, 0.5806, 0.5845], ["Ta", 0.7796, 0.5378, 0.3505], ["O", 0.4808, 0.957, 0.3946], ["Ta", 0.6043, 0.0903, 0.827], ["O", 0.9772, 0.0942, 0.4116], ["O", 0.0162, 0.9581, 0.8324], ["Si", 0.5691, 0.5718, 0.6429], ["O", 0.8471, 0.4042, 0.3383], ["Ta", 0.0666, 0.258, 0.437], ["Si", 0.8644, 0.2242, 0.7451], ["O", 0.9619, 0.3198, 0.412], ["O", 0.7259, 0.443, 0.4064], ["H", 0.8691, 0.3899, 0.2123], ["H", 0.0695, 0.7215, 0.2568], ["H", 0.7977, 0.1557, 0.2815], ["H", 0.2956, 0.3149, 0.2981], ["H", 0.0762, 0.9378, 0.8458], ["H", 0.1279, 0.3568, 0.8876], ["H", 0.5688, 0.4661, 0.9079], ["H", 0.3735, 0.2282, 0.853]]}, "definitions": "The barrier for holes is the channel's valence edge less the insulator's, and that for electrons is the insulator's conduction edge less the channel's. By our own rule, the glass's valence edge passes over one filled level for every 20 anions, which in oxides usually puts it 0.2 to 0.7 eV under the highest, and with nitrogen can put it further. Its conduction edge passes over up to as many empty levels that are spread over fewer than ten atoms.", "run_times": ["r²SCAN and HSE06 on the channel in our DFT code, 2 runs (3 to 12 atoms): 17 to 235 s each on 16 vCPUs (AMD EPYC, Intel Xeon).", "melt, quench and vibrations of the glass with PET-MAD, 6 runs (100 atoms): 1,555 to 1,980 s each on 4 vCPUs (AMD EPYC).", "r²SCAN relaxation of the glass in our DFT code, 6 runs (100 atoms): 198 to 371 s each on 16 vCPUs (AMD EPYC, Intel Xeon).", "levels of the glass in our DFT code, once with HSE06 and twice with dielectric-dependent PBE0, 6 runs (100 atoms): 230 to 503 s each on 16 vCPUs (AMD EPYC, Intel Xeon).", "melt and quench of the film with PET-MAD, 16 runs (150 atoms): 1,159 to 2,894 s each on 4 vCPUs (AMD EPYC, Intel Xeon).", "relaxation of the sheet on the film with PET-MAD and D3, 16 runs (186 atoms): 396 to 979 s each on 4 vCPUs (AMD EPYC, Intel Xeon).", "r²SCAN+rVV10 relaxation of the stack in our DFT code, 16 runs (186 atoms): 117 to 529 s each on 16 vCPUs (AMD EPYC, Intel Xeon)."]}